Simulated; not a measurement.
{"formula": "Zr5Co4", "space_group": "C2/m", "property": "magnetic moments under pressure", "method": {"name": "r²SCAN, from cells of slightly less and more volume with the shape and atoms relaxed, at 0 K", "program": "dft", "known_error": "In our tests of r²SCAN on three strongly magnetic metals, the net moment's fall with pressure was within 12% of the measured one in two of them, but three times too small in YFe₂, and in 29 crystals whose d ln m/d ln V was 1 or more, another meta-GGA found no magnetic order in half, and typically differed by a factor of two in the rest."}, "notes": ["The remaining notes are on the crystal's structure and ground state.", "r²SCAN puts the magnetic metals Cr, Fe and Co too low in energy beside many of their compounds, so one that has been made can seem unstable, most of all where that element is among its competing phases."], "caution": "The crystal's structure or ground state is in some doubt; see the notes after the results.", "structure": {"cell": {"a": 9.472, "b": 4.028, "c": 8.605, "beta": 110.63}, "sites": [["Zr", "2a", 0, 0, 0], ["Zr", "4i", 0.1133, 0, 0.3993], ["Zr", "4i", 0.241, 0, 0.8206], ["Co", "4i", 0.3835, 0, 0.3834], ["Co", "4i", 0.4516, 0, 0.1463]], "relaxed_in": "r²SCAN", "starting_structure": "a calculated one from the Alexandria database"}, "values": {"log_moment_slope_with_log_volume": 29.2, "hydrostatic_bulk_modulus_GPa": 127}, "ground_state": {"method": "r²SCAN", "program": "dft", "energy_above_hull_meV_per_atom": 153, "magnetic_order": "antiferromagnetic", "kind_of_order_is_decided_in_this_method": false}, "notes_on_the_results": {"notes": ["With 2% less and more volume (steps of 0.02 in ln V), and the shape and atoms relaxed, in the same magnetic order, the pressure changes by +2.70 and −2.40 GPa, which is a bulk modulus of 127 GPa. Each 1% of volume changes a by 0.53%, b by 0.26% and c by 0.20%, and the angles too.", "The integral of the spin density's size, which is 0.23 μB per atom, changes by −64.73% when squeezed and by +52.04% when stretched, so d ln m/d ln V is 29.19.", "The remaining notes are on the crystal's structure and ground state.", "Started from a learned potential's guess instead, DFT relaxes the crystal into another form, with space group C2/m and 17.06 Å³ per atom, which is 5 meV per atom lower, and which the energy above the hull doesn't count.", "The magnetic order is undecided, since the lowest states are too close to rank with confidence. DFT often gives a metal weak moments that the real one lacks, so this one's may not be real."]}, "run_times": {"this_property": ["r²SCAN relaxation in a fixed cell, 11 runs (18 atoms, 300 k-points, spin-polarised): from 95 s (4 steps) to 4.8 min (3 steps) on 16 vCPUs, summing to 35 min."]}}